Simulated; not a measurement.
{"formula": "Mg6VO8", "space_group": "Fm-3m", "property": "relaxed structure and formation energy", "method": {"name": "r²SCAN+U (U = 1 eV on V)", "program": "dft", "known_error": "On oxides and halides with a U in our tests, it missed measured formation enthalpies by 0.03 eV per atom and volumes by 1% on average. Its competing phases and elements may have used any of our builds. Put on one zero, their energies agreed within 0.13 meV per atom in nine of ten, but about one magnetic run in fifty ended in another state."}, "notes": ["A learned potential took the relaxation's first steps, and DFT finished it. No distortion of lower symmetry was looked for, except any that an order of spins or orbitals brings, so the crystal may be unstable against one.", "The hull is built from a list of measured and predicted phases of these elements, in the same method. Most of those were relaxed by a learned potential and then loosely by DFT, which in a few left the potential's cell as it was.", "The energies of the metals with a U, and of O₂, F₂ and Cl₂, each have a shift that is fitted to measured formation enthalpies.", "A label such as O1 counts that element's sites, in the structure's order.", "The formation energy is relative to hcp Mg, V's fitted energy and O₂'s fitted energy.", "Our list of phases has no other structure of this formula, so none was compared.", "In our tests on six oxides and oxyhalides of Ti or V with one d electron, the gap in r²SCAN with a U was 0.1 to 0.7 eV too narrow in three, but about 0.8 too wide in the three whose measured gaps are only 0.1 to 0.2 eV.", "r²SCAN+U can choose the wrong magnetic order, or give one to a crystal that really has none.", "A U can give moments to a compound with one d electron that really has none, as it does the metal SrVO₃, and VO₂, whose ions really pair."], "caution": "Some of these results are doubtful; see the notes after them.", "values": {"formation_energy_eV_per_atom": -2.922, "energy_above_hull_meV_per_atom": 25, "band_gap_eV": 1.11, "gap_is_direct": true, "least_direct_gap_eV": 1.11, "density_g_per_cm3": 3.64, "volume_Å3_per_atom": 9.88, "magnetic_order": "ferromagnetic", "kind_of_order_is_decided_in_this_method": false, "net_moment_μB_per_formula_unit": 1.0, "dimensions_of_bonding": 3, "is_polar": false, "nearest_neighbours_Å": {"V–O": 1.94, "Mg–O": 2.1}, "neighbours": {"Mg": "6 O (2 at 2.10 and 4 at 2.11 Å) [MgO₆ octahedron, angles 81 to 99°]", "V": "6 O at 1.94 Å [VO₆ octahedron]", "O1": "6 Mg at 2.10 Å", "O2": "1 V at 1.94 Å and 4 Mg at 2.11 Å"}, "shortest_distances_of_other_pairs_Å": {"Mg–Mg": 2.97, "Mg–V": 2.97}, "lowest_mixture_of_other_formulas": [{"formula": "MgO", "space_group": "Fm-3m", "share_of_atoms": 0.667, "formation_energy_eV_per_atom": -3.047, "structure_is_from": "the Materials Project"}, {"formula": "MgVO3", "space_group": "Cmcm", "share_of_atoms": 0.333, "formation_energy_eV_per_atom": -2.749, "structure_is_from": "the Materials Project"}], "energy_above_that_mixture_meV_per_atom": 25}, "structure": {"cell": {"a": 8.399}, "sites": [["Mg", "24d", 0, 0.25, 0.25], ["V", "4a", 0, 0, 0], ["O", "8c", 0.25, 0.25, 0.25], ["O", "24e", 0.2305, 0, 0]], "relaxed_in": "r²SCAN+U (U = 1 eV on V)", "before_relaxation": {"source": "a calculated one from the Alexandria database", "space_group": "Fm-3m", "cell": {"a": 8.504}, "sites": [["Mg", "24d", 0, 0.25, 0.25], ["V", "4a", 0, 0, 0], ["O", "8c", 0.25, 0.25, 0.25], ["O", "24e", 0.231, 0, 0]]}}, "notes_on_the_results": {"notes": ["The lowest orders that were compared lie within 1 meV per magnetic atom of each other, so in this method the crystal would order only below about 10 K, if at all, unless other pairs of spins couple more strongly.", "Through its 6 O, Mg shares edges with 8 Mg and 2 V, and corners with 6 Mg (Mg–O–Mg 171 to 180°). Through its 6 O, V shares edges with 12 Mg.", "The magnetic order is undecided, since the lowest states are too close to rank with confidence.", "The gap depends on the order: in r²SCAN+U and on the same k-points, another state, with opposed spins and no net moment, has a gap that is 0.26 eV wider.", "Occupations of the d shells' natural orbitals, out of 1 for each spin, with U = 1 eV on V: V, majority 0.99, 0.37, 0.35, 0.20, 0.19 and minority 0.33, 0.32, 0.17 × 2, 0.13.", "The electrons with a U may settle in several states, and this is the lowest that a search found in this cell. The orbitals with a U have less symmetry than the starting structure, and the atoms were free to follow.", "The band gap is direct, at X. Both edges of the gap belong to the majority spin."]}, "run_times": {"relaxation_and_ground_state": ["The learned potential PET-OMat, first guess at the structure, which DFT may not use (15 atoms): 8 s on 4 vCPUs (AMD EPYC).", "r²SCAN+U single point (15 atoms, 4×4×4 k-mesh, spin-polarised): 10 s on 4 vCPUs (Intel Xeon 6975P-C).", "r²SCAN+U search for the lowest filling of the orbitals, 3 runs (15 atoms, 16 k-points, spin-polarised, light settings): 4 to 97 s each on 4 vCPUs, summing to 2.9 min.", "r²SCAN+U single point, 11 runs: from 6 s (15 atoms, 4×4×4 k-mesh, spin-polarised) to 20 s (15 atoms, 48 k-points, spin-polarised, light settings) on 4 vCPUs, summing to 2.1 min.", "r²SCAN+U single point, 2 runs (30 atoms, 32 k-points, spin-polarised, light settings): 7 s each on 16 vCPUs (AMD EPYC).", "r²SCAN+U relaxation, 4 runs (15 atoms, spin-polarised): from 14 s (72 k-points, 5 steps) to 96 s (4×4×4 k-mesh, 9 steps) on 4 vCPUs (AMD EPYC), summing to 2.5 min.", "r²SCAN+U relaxation, 2 runs (spin-polarised, 2 steps): 13 s (15 atoms, 245 k-points) and 30 s (30 atoms, 192 k-points) on 16 vCPUs (Intel Xeon).", "r²SCAN+U single point with band energies, 3 runs (15 atoms, 384 k-points, spin-polarised): from 22 s (bands at 15 k-points) to 35 s (bands at 92 k-points) on 4 vCPUs (Intel Xeon 6975P-C), summing to 91 s.", "Together these used 53 vCPU-minutes."]}}